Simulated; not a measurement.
{"formula": "Ba3CaGe2", "space_group": "Ibam", "property": "electronic permittivity and Born charges", "method": {"name": "HSE06 perturbation theory, with the ions held, on the structure from r²SCAN", "program": "dft", "known_error": "In our tests of HSE06 on 19 crystals without moments, the electronic permittivity was typically 2% from the measured one, and at worst 35% too low."}, "notes": ["The structure's stability wasn't tested in HSE06."], "caution": "Some of these results are doubtful; see the notes after them.", "values": {"electronic_permittivity": null, "refractive_index": null, "principal_refractive_indices": null, "birefringence": null, "reflectance_below_the_gap": null, "electronic_polarisability_Å3_per_formula_unit": null, "electronic_permittivity_tensor": null, "born_charges_e": null}, "structure": {"cell": {"a": 7.748, "b": 16.053, "c": 7.319}, "sites": [["Ba", "4a", 0, 0, 0.25], ["Ba", "8j", 0.2017, 0.3126, 0], ["Ca", "4b", 0.5, 0, 0.25], ["Ge", "8j", 0.2223, 0.6128, 0]], "relaxed_in": "r²SCAN", "starting_structure": "a calculated one from the Alexandria database"}, "ground_state": {"method": "r²SCAN", "program": "dft", "energy_above_hull_meV_per_atom": 43, "magnetic_order": "none"}, "notes_on_the_results": {"notes": ["The numbers that follow are only as calculated, and are too unsure to count as results. The response to a field didn't converge with the k-points of our usual mesh, and no finer one was run.", "Electronic permittivity ε∞, with the ions held: 12.60 along a, 12.42 along b and 11.86 along c, with a mean of 12.29. Well below the gap and above the vibrations, the mean gives a refractive index of 3.506, and the birefringence is 0.106.", "Born charges in e, as means over directions: Ba1 +1.04 (principal values +0.79, +1.08 and +1.24), Ba2 +2.55 (principal values +2.07, +2.59 and +3.00), Ca +1.65, Ge −3.90.", "Where the gap without exact exchange is narrow or closed, as it is here, HSE06's electronic permittivity can be far off.", "The remaining notes are on the crystal's structure and ground state.", "In r²SCAN, a gap as narrow as this crystal's is often half the real one, or less."]}, "run_times": {"this_property": ["HSE06 single point (12 atoms, 16 k-points): 13 s on 16 vCPUs (AMD EPYC).", "HSE06 DFPT permittivity and Born charges with their ground state (12 atoms, 16 k-points): 32 min on 32 vCPUs (Intel Xeon).", "Together these used 17 vCPU-hours."]}}